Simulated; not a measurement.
{"formula": "Cs2BaNp2O7", "space_group": "I4/mmm", "property": "magnetic ground state among collinear orders", "method": {"name": "r²SCAN+U (U = 1 eV on Np)", "program": "dft", "known_error": "Our tests don't give its error for the magnetic order of a compound of Np or Pu, and it can choose the wrong order, or give one to a crystal that really has none."}, "notes": ["The moments are spins alone, and a site's is that within a sphere whose radius is about 0.4 of its atom's shortest bond.", "A label such as O2 counts that element's sites, in the structure's order.", "The values with spin–orbit coupling rest on a further run, with no atom moved and the spins started along c. All the others leave it out. A small change in an actinide's spin doesn't show that the coupling matters little.", "The moments on neptunium are the spins alone, without the orbital moment, which opposes the spin and is usually as large or larger. The real moments on neptunium, and their order, may be quite different, or they may vanish.", "With spin–orbit coupling a gap in r²SCAN+U is usually too narrow, so it needn't be nearer the real one than the gap without."], "caution": "Some of these results are doubtful; see the notes after them.", "values": {"magnetic_order": "antiferromagnetic", "kind_of_order_is_decided_in_this_method": true, "net_moment_μB_per_formula_unit": 0.0, "site_moments_μB": {"Np": [1.74, -1.74], "O2": [0.11, -0.11], "O3": [0.03, -0.03]}, "with_spin_orbit": {"sizes_of_spin_moments_μB": {"Np": 1.63}}, "without_it_on_the_same_k_points": {"sizes_of_spin_moments_μB": {"Np": 1.74}}, "list_of_orders": [{"order": "spins opposed in all of the Np–Np pairs at 4.30 Å, none at 4.41 Å and none at 8.06 Å", "energy_meV_per_magnetic_atom": -12.8}, {"order": "the ground state's order (spins opposed in all of the Np–Np pairs at 4.30 Å, none at 4.41 Å and all at 8.06 Å)", "energy_meV_per_magnetic_atom": -12.7}, {"order": "spins opposed in all of the Np–Np pairs at 4.30 Å, half at 4.41 Å and half at 8.06 Å", "energy_meV_per_magnetic_atom": -10.6}, {"order": "spins opposed in all of the Np–Np pairs at 4.30 Å, half at 4.41 Å and all at 8.06 Å", "energy_meV_per_magnetic_atom": -10.4}, {"order": "spins opposed in all of the Np–Np pairs at 4.30 Å, all at 4.41 Å and half at 8.06 Å", "energy_meV_per_magnetic_atom": -8.5}, {"order": "parallel spins", "energy_meV_per_magnetic_atom": 0}]}, "structure": {"cell": {"a": 4.414, "c": 23.471}, "sites": [["Cs", "4e", 0, 0, 0.1907], ["Ba", "2a", 0, 0, 0], ["Np", "4e", 0, 0, 0.4085], ["O", "2b", 0, 0, 0.5], ["O", "4e", 0, 0, 0.3252], ["O", "8g", 0, 0.5, 0.083]], "relaxed_in": "r²SCAN+U (U = 1 eV on Np)", "starting_structure": "a calculated one from the Alexandria database"}, "ground_state": {"method": "r²SCAN+U", "program": "dft", "energy_above_hull_meV_per_atom": 8}, "notes_on_the_results": {"notes": ["By their coarse meshes of k-points, the list's energies can be several meV off.", "Spins are opposed in all of the Np–Np pairs at 4.29 Å and in none at 4.41 Å. The spins form alternating (001) layers, 4.3 to 7.4 Å apart. The pairs that O bridges at over 140° are Np–O–Np at 4.29 Å (180°), all opposed; and Np–O–Np at 4.41 Å (170°), all parallel.", "This is the lowest state found from 13 collinear starts. The list's distances and energies, per Np, are from rougher runs with fewer k-points, on the structure relaxed from parallel spins. With the two compared states relaxed and with the full k-points, this state lies 12.6 meV per Np below parallel spins. The order that is lowest in the list has no final run to set against this one, so the pattern of the opposed spins is in doubt. In rougher runs, whose k-points may differ, another magnetic order lies only 2.1 meV per Np above the one that is given, and has a gap in r²SCAN+U that is about 0.3 eV wider. The list leaves out further states, from −10.4 up.", "An order of the f orbitals strains the crystal by up to 0.2% and shifts atoms by up to 0.04 Å, which is averaged out in the structure that is given.", "The electrons with a U may settle in several states, and this is the lowest that a search found in this cell. The orbitals with a U have less symmetry than the starting structure, and the atoms were free to follow. A run that starts from free atoms' orbitals, with high parallel spins, ends instead in another insulating state. That lies 21 meV per atom above the lowest state that a search of the orbitals finds, with both on a starting guess that a learned potential had relaxed and DFT hadn't."]}}